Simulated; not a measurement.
{"formula": "Al4CO4", "space_group": "Cmc2_1", "property": "Seebeck coefficient against doping and temperature", "of": {"carriers": "electrons"}, "method": {"name": "Boltzmann equation at a constant relaxation time, on HSE06's bands with spin–orbit coupling, as our own script fitted them to its levels and r²SCAN's", "program": "The DFT code and BoltzTraP2 26.3.1", "known_error": "In our only tests with gaps over 1 eV in r²SCAN, on three oxides and TiCoSb, whose gaps reach 2.2 eV, it fell short of all 14 measured coefficients, typically by a third. Our checks add no k-points between the lines that a note describes, so a value can occasionally be off by several times what they show, above all where many bands cross near an edge, as in a supercell."}, "notes": ["Each mass is that of one parabolic band with as many electrons and the same conductivity or Seebeck coefficient.", "The values without an axis are for grains of all orientations side by side.", "While one sign of carrier conducts, the coefficient depends on how the relaxation time changes with energy, and not on its length. The second set of values has scattering in proportion to the density of states, which in doped crystals missed measurements by more, nearly always falling short, and sometimes had the wrong sign.", "The highest power factor is sought among the dopings of 10¹⁷ to 10²¹ per cm³ that give the coefficient the carriers' own sign, and leave the Fermi level within 0.5 eV of the gap.", "Doping only moves the Fermi level in the static crystal's bands, which is crude at 10²¹ per cm³. Phonon drag and polarons are left out, and whether the crystal can be so doped or so heated isn't calculated.", "The remaining notes are on the crystal's structure and ground state.", "The gap in r²SCAN is typically 20 to 30% too narrow, by our tests."], "values": {"net_doping_per_cm3": [1e+18, 1e+19, 1e+20, 1e+21], "seebeck_coefficient_microvolt_per_K": {"300 K": [-374, -186, -55, null], "600 K": [-464, -270, -104, null], "900 K": [-518, -322, -143, null]}, "seebeck_coefficient_with_scattering_by_density_of_states_microvolt_per_K": {"300 K": [-330, -147, -34, null], "600 K": [-417, -224, -70, null], "900 K": [-468, -273, -101, null]}, "seebeck_coefficient_by_axis_microvolt_per_K": {"a": {"300 K": [-374, -186, -55, null], "600 K": [-464, -270, -104, null], "900 K": [-518, -322, -143, null]}, "b": {"300 K": [null, null, -55, null], "600 K": [-464, -270, -104, null], "900 K": [-518, -322, -143, null]}, "c": {"300 K": [-374, null, -55, null], "600 K": [-464, -270, -104, null], "900 K": [-518, -321, -143, null]}}, "conductivity_over_relaxation_time_1e18_per_ohm_m_s": {"300 K": [0.07, 0.7, 6.6, null], "600 K": [0.068, 0.68, 6.5, null], "900 K": [0.066, 0.66, 6.4, null]}, "conductivity_over_relaxation_time_by_axis_1e18_per_ohm_m_s": {"a": {"300 K": [0.071, 0.7, 6.7, null], "600 K": [0.069, 0.69, 6.6, null], "900 K": [0.067, 0.67, 6.4, null]}, "b": {"300 K": [null, null, 6.5, null], "600 K": [0.067, 0.67, 6.4, null], "900 K": [0.065, 0.65, 6.3, null]}, "c": {"300 K": [0.07, null, 6.6, null], "600 K": [0.068, 0.68, 6.5, null], "900 K": [0.066, 0.66, 6.4, null]}}, "fermi_level_above_the_conduction_band_bottom_eV": {"300 K": [-0.05, 0.03, 0.19, null], "600 K": [-0.15, -0.02, 0.18, null], "900 K": [-0.27, -0.09, 0.16, null]}, "conductivity_mass_in_electron_masses": {"300 K": [0.4, 0.4, 0.43, null], "600 K": [0.41, 0.42, 0.43, null], "900 K": [0.43, 0.43, 0.44, null]}, "seebeck_mass_in_electron_masses": {"300 K": [0.39, 0.4, 0.4, null], "600 K": [0.4, 0.4, 0.41, null], "900 K": [0.4, 0.4, 0.41, null]}, "highest_power_factor_over_relaxation_time_1e10_W_per_m_K2_s": {"300 K": null, "600 K": 7.2, "900 K": 13}, "doping_at_that_power_factor_per_cm3": {"300 K": null, "600 K": 6e+19, "900 K": 1e+20}, "seebeck_coefficient_at_that_power_factor_microvolt_per_K": {"300 K": null, "600 K": -132, "900 K": -135}, "gap_of_these_bands_eV": 5.18}, "structure": {"cell": {"a": 5.737, "b": 8.538, "c": 9.095}, "sites": [["Al", "4a", 0, 0.0619, 0], ["Al", "4a", 0, 0.3986, 0.0804], ["Al", "8b", 0.2288, 0.3359, 0.7904], ["C", "4a", 0, 0.1952, 0.1747], ["O", "4a", 0, 0.1952, 0.8448], ["O", "4a", 0, 0.4419, 0.7008], ["O", "8b", 0.2449, 0.0652, 0.4661]], "relaxed_in": "r²SCAN", "starting_structure": "a measured one from the Crystallography Open Database"}, "ground_state": {"method": "r²SCAN", "program": "dft", "energy_above_hull_meV_per_atom": 0, "magnetic_order": "none"}, "notes_on_the_results": {"notes": ["The bands are r²SCAN's, corrected by a fit to HSE06's own levels at 56 k-points. Near the edges the fit misses a point that is left out of it by about 3 meV, on average.", "The bands have a gap of 5.18 eV, against a gap of 4.35 eV in r²SCAN with spin–orbit coupling.", "Within 0.3 eV of their bottom, the conduction bands have minima at Γ (one valley).", "The sums count the calculated bands' states within 1.2 eV of the band edges, with BoltzTraP2's limit on the Fermi function's argument (fd._FD_XMAX) set to 60. For the second set, our script finds the mean squared velocity at each energy in bins of 0.005 meV, on up to eight randomly shifted k-meshes.", "BoltzTraP2 interpolated the bands from 337 k-points that symmetry leaves distinct, and misses further points near the edges by about 1 meV. The crystal's lattice planes lie up to 9.1 Å apart, so each k-point near a band edge was put on a line of 12 across the zone, at right angles to those planes. As a check, the sums were repeated with lines of half as many, and with a Fourier series that is smoother from one line to the next, each time with other random shifts. That changes the given tables of Seebeck coefficients and conductivities by 5% or less, with a coefficient's size taken as at least 86 μV/K and at most 500. Any that it changes by over 5%, or doesn't give, is null, as is an axis's coefficient wherever its conductivity is. So is any mass or power factor that rests on one, or itself changes by over 10%, or whose best doping isn't settled.", "A Seebeck coefficient is also null where the Fermi level would lie over 0.5 eV beyond the gap, which wasn't calculated."]}, "run_times": {"this_property": ["r²SCAN+SOC single point with band energies, 6 runs (18 atoms, 48 k-points): from 15 s (bands at 8 k-points) to 2.9 min (bands at 119 k-points) on 16 vCPUs, summing to 7.1 min.", "Gaussian-process model of a hybrid's correction to the bands, 3 runs: 1 to 2 s each on 4 vCPUs (AMD EPYC), summing to 5 s.", "HSE06+SOC single point with band energies, 2 runs (18 atoms, 18 k-points, light settings): 5.6 min (bands at 20 k-points) and 7.2 min (bands at 28 k-points) on 16 vCPUs (AMD EPYC).", "BoltzTraP2, band interpolation and Boltzmann transport, 3 runs (18 atoms, 16 bands): from 22 s (337 irreducible k-points) to 38 s (225 irreducible k-points) on 4 vCPUs (AMD EPYC), summing to 97 s.", "BoltzTraP2, band interpolation and search for valleys (18 atoms, 16 bands, 105 irreducible k-points): 5 s on 4 vCPUs (AMD EPYC).", "Together these used 5.4 vCPU-hours."]}}